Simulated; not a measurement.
{"formula": "Sb4O2S3", "space_group": "P-1", "property": "spin–orbit splittings at the band edges", "method": {"name": "r²SCAN with spin–orbit coupling", "program": "dft", "known_error": "In our tests on 11 semiconductors with no atom heavier than tellurium, r²SCAN's split-off energies were typically 5% under the measured ones (in Carrier and Wei, arXiv:cond-mat/0403409), while its gaps are usually too narrow, and its spin splittings have had only one test against measurement (Sakano et al., arXiv:1205.3005)."}, "notes": ["The bands, and so the gap, were made self-consistent with spin–orbit coupling, with no atom moved.", "The crystal has an inversion, which with time reversal keeps every level twofold, so no band's spins are split.", "Coordinates of k are in the reciprocal axes of the conventional cell.", "The remaining notes are on the crystal's structure and ground state.", "Without spin–orbit coupling, a narrow gap in r²SCAN+rVV10 of a compound of Sb, Te, Hg or Tl can be too wide as well as too narrow."], "structure": {"cell": {"a": 5.705, "b": 6.989, "c": 11.256, "alpha": 79.12, "beta": 77.74, "gamma": 84.71}, "sites": [["Sb", "2i", 0.1601, 0.4184, 0.1872], ["Sb", "2i", 0.1355, 0.1336, 0.6181], ["Sb", "2i", 0.2838, 0.6651, 0.5367], ["Sb", "2i", 0.3114, 0.2393, 0.9628], ["O", "2i", 0.1081, 0.6478, 0.4056], ["O", "2i", 0.3772, 0.3624, 0.5642], ["S", "2i", 0.0868, 0.7647, 0.0932], ["S", "2i", 0.2748, 0.0618, 0.4038], ["S", "2i", 0.4075, 0.5513, 0.824]], "relaxed_in": "r²SCAN+rVV10", "starting_structure": "a calculated one from the Alexandria database"}, "values": {"r²SCAN_gap_without_the_coupling_eV": 0.78, "r²SCAN_gap_with_the_coupling_eV": 0.77, "valence_top_at": "zone-boundary point k = (0, 0.5, 0.5)", "conduction_bottom_at": "zone-boundary point k = (0, 0.5, 0.5)", "valence_spin_splitting_meV": 0, "valence_spin_splitting_coefficient_α_eV_Å": 0, "conduction_spin_splitting_meV": 0, "conduction_spin_splitting_coefficient_α_eV_Å": 0}, "ground_state": {"method": "r²SCAN+rVV10", "program": "dft", "energy_above_hull_meV_per_atom": 100, "magnetic_order": "none"}, "notes_on_the_results": {"notes": ["Without the coupling, neither edge is a threefold level that lies clear of the other bands, so no split-off energy is given."]}, "run_times": {"this_property": ["r²SCAN single point (18 atoms, 24 k-points): 14 s on 4 vCPUs (AMD EPYC).", "r²SCAN single point (18 atoms, 108 k-points): 16 s on 16 vCPUs (AMD EPYC).", "r²SCAN single point with band energies, 3 runs (18 atoms, 72 k-points): from 12 s (bands at 24 k-points) to 23 s (bands at 187 k-points) on 16 vCPUs (AMD EPYC), summing to 53 s.", "r²SCAN+SOC single point with band energies (18 atoms, 40 k-points, with a search for the band edges over many further k-points): 33 s on 16 vCPUs (AMD EPYC).", "Together these used 28 vCPU-minutes."]}}